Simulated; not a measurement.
{"formula": "CrAu14Sb", "space_group": "Amm2", "property": "Bader charges", "method": {"name": "r²SCAN, with Bader's analysis of the density", "program": "our DFT code", "known_error": "In our tests on over 100 crystals, our DFT code's and VASP's mean charges of an element differed by 0.01 e in the median, and by about 0.3 e at most, in perchlorates, where our DFT code's match a calculation with all the electrons."}, "notes": ["Sites are numbered by element in the order of the structure's list, and are given only where an element's atoms differ by 0.05 e or more.", "A Bader charge is not an oxidation state: in a salt it's usually smaller, and in an alloy it also counts how the atoms share the space.", "Our own script averages the atoms' charges, and gives any maximum of the density on a bond between two like atoms of a non-metal or metalloid to those atoms.", "Electrons between the atoms, as in an electride, count as an atom's unless the density has a maximum there.", "The values leave out spin–orbit coupling.", "The remaining notes are on the crystal's structure and ground state.", "r²SCAN puts the magnetic metals Cr, Fe and Co too low in energy beside many of their compounds, so one that has been made can seem unstable, most of all where that element is among its competing phases.", "r²SCAN can give a metal moments that are too large, or that the real one lacks, and can choose the wrong order."], "structure": {"cell": {"a": 9.634, "b": 5.793, "c": 10.233}, "sites": [["Cr", "2a", 0, 0, 0], ["Au", "2b", 0.5, 0, 0.162], ["Au", "2b", 0.5, 0, 0.6639], ["Au", "4c", 0.2456, 0, 0.8313], ["Au", "4c", 0.256, 0, 0.3273], ["Au", "4d", 0, 0.2479, 0.2501], ["Au", "4e", 0.5, 0.2486, 0.9127], ["Au", "8f", 0.2513, 0.2467, 0.0792], ["Sb", "2a", 0, 0, 0.5005]], "relaxed_in": "r²SCAN", "starting_structure": "a calculated one from the Alexandria database"}, "values": {"mean_charges_e": {"Cr": 0.95, "Au": -0.1, "Sb": 0.43}, "charges_of_unlike_sites_e": {"Au1": -0.01, "Au2": -0.03, "Au3": -0.09, "Au4": -0.03, "Au5": -0.27, "Au6": 0.0, "Au7": -0.14}, "mean_basin_volumes_Å3": {"Cr": 11.8, "Au": 18.2, "Sb": 19.1}}, "ground_state": {"method": "r²SCAN", "program": "our DFT code", "energy_above_hull_meV_per_atom": 51, "magnetic_order": "antiferromagnetic"}, "run_times": {"this_property": ["Our DFT code, r²SCAN single point with Bader charges (32 atoms, 240 k-points, spin-polarised): 12 min on 16 vCPUs (Intel Xeon)."]}}